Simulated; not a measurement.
{"material": "amorphous SiO₂/largely crystalline HfO₂ with an oxide layer of 50% Al and 50% Sn", "family": "dipole layers between amorphous silica and largely crystalline hafnia", "design": {"dopant": "Al", "codopant": "Sn", "share": 50}, "added_cations_1e14_per_cm2": {"Al": 3.63, "Sn": 3.63}, "method": "Learned potentials made this structure. NEP89 quenched the two films, and PET-MAD relaxed them, and then, with every mass set to 25 u, melted the middle of the stack at 5000 K, held it at 3200 K for 4.5 ps, cooled it to 1400 K in 9 ps and then to 100 K, and relaxed it. r²SCAN at 500 eV (PAW, Γ point, dipole correction) then relaxed it for up to 12 steps, towards 0.12 eV/Å. Atoms tagged 0 stayed where the potentials put them, and those tagged 2 moved as one body. The undoped stacks' and crystalline oxides' values were calculated beforehand in the DFT code, with the same PAW files. A threshold shift is the vacuum step of a blank, which is the same stack with a layer of HfO₂, less this stack's.", "check_against_measurements": "This method missed its check: for six elements, differences between mean shifts were 0.32 V off, where 0.25 was allowed and predicting no change gives 0.44. That supports a large change's direction, and not its size. The other quantities are unchecked. Measured with Al alone, in other stacks: +40 mV for each 10¹⁴/cm² (Suarez-Segovia et al., IEEE Electron Device Letters), and +0.12 V for 0.56 nm of its oxide (Zheng et al., IEEE Transactions on Electron Devices, 2022). No measured shift was compared for Sn.", "limits": "There is no silicon channel, gate metal or fixed charge, and the layer was put at the interface by hand. The potentials have no explicit long-range electrostatics. PET-MAD's energies favour large dipoles more than r²SCAN's do, so it probably exaggerates differences between layers. The slab's free faces can set its gap. The melt's height is fixed by an assumed volume for each oxide, which the added thickness mostly repeats.", "note": "This is one small glass. Its step scatters from glass to glass by 0.6 to 1.2 V, depending on the layer, so only the mean of many is a prediction. A state's shares are as the DFT code divides it among the atoms, and another division would give other shares.", "zero_of_the_shifts": "The blank only adds HfO₂ to HfO₂, which should shift nothing, yet its vacuum step lies 0.26 ± 0.05 V from that of the stack with no layer, for an unknown cause. So the zero of these shifts is unsure by about that much, and those from the blank were mostly more negative than the measured ones.", "threshold_shift_of_all_cells_V": {"mean": 0.034, "standard_error": 0.079, "cells": 118, "mean_from_the_stack_with_no_layer": 0.298}, "r2SCAN": {"vacuum_step_hafnia_less_silica_eV": -1.017, "slab_gap_eV": 2.967, "highest_filled_state_shares": {"O": 0.96, "Si": 0.0, "Hf": 0.04, "Al": 0.0, "Sn": 0.0}, "lowest_empty_state_shares": {"O": 0.57, "Si": 0.02, "Hf": 0.02, "Al": 0.05, "Sn": 0.33}, "threshold_shift_V": 0.133, "largest_force_left_eV_per_angstrom": 0.092, "dopants": {"Al": {"effective_coordination_number": 4.17, "oxygen_bond_angstrom": 1.792, "share_of_its_oxygens_on_Si": 0.07, "share_of_its_oxygens_on_Hf": 0.67}, "Sn": {"effective_coordination_number": 4.56, "oxygen_bond_angstrom": 2.009, "share_of_its_oxygens_on_Si": 0.35, "share_of_its_oxygens_on_Hf": 0.41}}, "Si_O_Si_bridges": 45, "oxygens_on_one_Si": 6, "O_O_bonds": 0}, "structure_from_the_learned_potentials": {"cell_angstrom": [10.5, 10.5, 29.0], "elements": "O Si O O O O Si O O O Si O O Si O O Si Si Si O O Si O O O Si Si O Si O O O Si O O Si Si O O Si O Si O Si O O O O Si Si O O Si O O Si O O Si O O O O O O O Si O O O Si O O O Hf O O O O O Hf O O Hf O O Hf O O O Hf O O O Hf O O O Hf O Hf O O O O O O O O O O O Hf O O Hf Hf Hf O O Hf O O Hf Hf Hf Hf Hf Hf Hf O O O Hf Hf Hf O O O O O O Hf O Al Sn Al O O O O Al O Al Sn O Sn O O Sn O O O O O O", "tags": "0100100010110011011101001011001101001001100010000001001000010111011011111122122211121122122121122121112221121222221121222221212221111111211112121111111111111111111111", "positions_angstrom": [[7.891, 5.193, 6.435], [9.347, 1.816, 10.474], [6.822, 0.282, 8.165], [1.609, 0.13, 8.116], [1.771, 2.045, 10.334], [0.536, 1.276, 5.994], [8.693, 3.921, 7.099], [8.406, 7.182, 8.136], [3.491, 9.064, 11.973], [0.491, 7.145, 8.029], [8.855, 4.679, 10.206], [7.815, 1.753, 9.975], [2.058, 3.404, 5.485], [9.74, 7.282, 9.075], [9.69, 6.104, 10.226], [7.049, 8.894, 10.026], [4.563, 2.6, 8.374], [2.254, 8.059, 11.613], [2.502, 3.176, 13.663], [7.346, 4.929, 10.707], [5.439, 8.671, 7.868], [9.906, 9.418, 11.236], [3.94, 5.146, 5.346], [1.858, 6.798, 5.756], [2.559, 4.773, 9.742], [4.308, 0.776, 6.045], [6.007, 5.673, 11.266], [0.902, 8.987, 11.683], [6.03, 9.64, 9.019], [7.02, 7.79, 5.962], [6.088, 9.634, 12.336], [4.546, 1.067, 12.218], [7.302, 1.797, 8.431], [9.797, 8.758, 9.751], [4.41, 7.724, 5.601], [0.564, 7.515, 6.432], [7.139, 8.556, 11.605], [9.622, 7.086, 5.804], [4.414, 2.258, 5.296], [2.764, 3.356, 10.561], [9.705, 0.534, 11.42], [1.221, 1.483, 8.918], [6.127, 2.892, 8.472], [3.434, 6.524, 6.082], [5.4, 4.861, 12.503], [3.928, 3.719, 7.419], [5.436, 10.142, 5.688], [4.317, 1.161, 7.637], [8.194, 6.815, 6.556], [3.628, 3.622, 5.83], [8.135, 2.38, 7.147], [1.729, 1.755, 13.657], [0.884, 2.815, 6.414], [3.536, 6.479, 7.692], [10.124, 1.437, 9.105], [1.424, 10.497, 6.494], [8.848, 4.271, 8.66], [2.868, 0.084, 5.757], [5.616, 8.594, 6.252], [9.552, 3.38, 10.975], [0.703, 9.109, 6.175], [6.548, 7.101, 11.865], [2.749, 3.671, 12.132], [4.828, 10.16, 9.969], [10.112, 3.799, 6.326], [4.104, 2.729, 9.902], [3.413, 6.128, 9.352], [1.507, 2.741, 7.931], [4.909, 5.961, 10.058], [8.665, 8.768, 12.103], [4.632, 10.116, 11.564], [2.626, 7.335, 10.193], [9.858, 3.283, 16.125], [8.322, 8.906, 16.761], [10.067, 0.608, 22.174], [8.319, 9.992, 21.887], [3.233, 10.37, 17.067], [6.567, 9.67, 23.699], [8.318, 7.268, 21.695], [8.315, 2.018, 21.688], [8.376, 2.033, 15.808], [1.667, 4.9, 17.386], [5.416, 1.2, 17.678], [4.816, 8.522, 23.276], [6.5, 6.249, 19.969], [6.974, 3.589, 16.051], [1.316, 8.524, 23.28], [1.315, 4.745, 21.89], [5.27, 8.696, 16.017], [4.816, 9.993, 21.885], [8.316, 3.269, 23.274], [3.151, 2.524, 18.42], [8.317, 4.743, 21.888], [10.1, 6.039, 20.104], [8.248, 1.95, 19.545], [3.068, 1.977, 23.643], [3.071, 7.228, 23.652], [5.252, 3.833, 19.211], [6.566, 5.857, 22.179], [3.274, 0.579, 20.067], [9.587, 9.758, 18.36], [7.893, 6.263, 17.508], [4.814, 4.745, 21.888], [6.563, 7.229, 23.647], [6.565, 1.977, 23.642], [2.989, 5.927, 19.908], [1.886, 2.23, 16.23], [4.812, 7.269, 21.692], [0.669, 9.103, 19.582], [4.814, 2.018, 21.688], [10.063, 1.976, 23.647], [1.316, 9.994, 21.887], [3.066, 0.608, 22.173], [1.313, 7.271, 21.697], [6.859, 0.479, 15.375], [6.514, 4.656, 17.671], [8.318, 8.521, 23.278], [1.194, 7.174, 19.495], [3.065, 9.67, 23.7], [1.313, 2.021, 21.69], [4.815, 3.269, 23.274], [10.068, 9.668, 23.703], [10.064, 7.226, 23.656], [8.362, 6.917, 19.492], [10.066, 5.859, 22.182], [2.179, 10.171, 18.7], [1.314, 3.272, 23.276], [6.568, 0.606, 22.172], [3.065, 5.86, 22.18], [3.885, 1.949, 16.46], [1.872, 9.43, 14.805], [4.779, 6.252, 17.801], [8.226, 8.811, 19.453], [3.376, 4.539, 18.305], [4.777, 7.444, 19.515], [4.799, 1.901, 19.535], [6.565, 4.418, 23.701], [10.18, 7.527, 18.026], [4.516, 3.913, 16.723], [6.589, 1.004, 20.054], [10.174, 6.96, 15.265], [10.066, 4.417, 23.704], [6.543, 9.904, 17.13], [3.064, 4.418, 23.703], [3.578, 9.384, 15.638], [1.44, 7.408, 14.644], [9.105, 7.295, 16.627], [0.643, 10.452, 17.226], [5.671, 8.91, 18.684], [4.074, 2.969, 14.369], [2.936, 8.292, 18.937], [1.012, 3.838, 16.11], [6.917, 2.579, 13.755], [4.808, 6.976, 16.137], [5.775, 4.18, 14.348], [3.163, 7.484, 15.658], [5.739, 0.978, 13.803], [9.575, 0.81, 14.823], [5.84, 5.892, 15.306], [0.958, 0.713, 15.226], [4.191, 0.444, 14.949], [9.837, 0.792, 19.841], [7.921, 3.683, 18.71], [8.244, 0.913, 17.671], [1.745, 4.335, 14.55], [2.05, 6.999, 12.831]]}, "structure_after_r2SCAN": {"cell_angstrom": [10.5, 10.5, 29.0], "elements": "O Si O O O O Si O O O Si O O Si O O Si Si Si O O Si O O O Si Si O Si O O O Si O O Si Si O O Si O Si O Si O O O O Si Si O O Si O O Si O O Si O O O O O O O Si O O O Si O O O Hf O O O O O Hf O O Hf O O Hf O O O Hf O O O Hf O O O Hf O Hf O O O O O O O O O O O Hf O O Hf Hf Hf O O Hf O O Hf Hf Hf Hf Hf Hf Hf O O O Hf Hf Hf O O O O O O Hf O Al Sn Al O O O O Al O Al Sn O Sn O O Sn O O O O O O", "tags": "0100100010110011011101001011001101001001100010000001001000010111011011111122122211121122122121122121112221121222221121222221212221111111211112121111111111111111111111", "positions_angstrom": [[7.891, 5.193, 6.435], [9.344, 1.82, 10.477], [6.822, 0.282, 8.165], [1.609, 0.13, 8.116], [1.774, 2.053, 10.324], [0.536, 1.276, 5.994], [8.693, 3.921, 7.099], [8.406, 7.182, 8.136], [3.475, 9.091, 11.932], [0.491, 7.145, 8.029], [8.856, 4.687, 10.204], [7.814, 1.759, 9.974], [2.058, 3.404, 5.485], [9.74, 7.282, 9.075], [9.702, 6.106, 10.221], [7.044, 8.897, 10.025], [4.563, 2.6, 8.374], [2.257, 8.069, 11.564], [2.526, 3.184, 13.585], [7.349, 4.958, 10.691], [5.439, 8.671, 7.868], [9.892, 9.411, 11.232], [3.94, 5.146, 5.346], [1.858, 6.798, 5.756], [2.547, 4.788, 9.699], [4.308, 0.776, 6.045], [5.997, 5.682, 11.244], [0.887, 8.971, 11.673], [6.03, 9.64, 9.019], [7.02, 7.79, 5.962], [6.069, 9.657, 12.307], [4.548, 1.106, 12.125], [7.302, 1.797, 8.431], [9.783, 8.76, 9.744], [4.41, 7.724, 5.601], [0.564, 7.515, 6.432], [7.121, 8.559, 11.604], [9.622, 7.086, 5.804], [4.414, 2.258, 5.296], [2.756, 3.377, 10.521], [9.69, 0.526, 11.413], [1.221, 1.483, 8.918], [6.127, 2.892, 8.472], [3.434, 6.524, 6.082], [5.387, 4.853, 12.462], [3.928, 3.719, 7.419], [5.436, 10.142, 5.688], [4.317, 1.161, 7.637], [8.194, 6.815, 6.556], [3.628, 3.622, 5.83], [8.135, 2.38, 7.147], [1.766, 1.759, 13.545], [0.884, 2.815, 6.414], [3.536, 6.479, 7.692], [10.124, 1.442, 9.109], [1.424, 10.497, 6.494], [8.848, 4.271, 8.66], [2.868, 0.084, 5.757], [5.616, 8.594, 6.252], [9.543, 3.384, 10.977], [0.703, 9.109, 6.175], [6.51, 7.114, 11.86], [2.745, 3.724, 12.074], [4.807, 10.157, 9.931], [10.112, 3.799, 6.326], [4.1, 2.742, 9.892], [3.412, 6.138, 9.334], [1.507, 2.741, 7.931], [4.904, 5.966, 10.037], [8.649, 8.759, 12.097], [4.612, 10.137, 11.522], [2.63, 7.364, 10.141], [9.92, 3.264, 16.022], [8.383, 8.932, 16.575], [10.168, 0.624, 21.978], [8.42, 10.008, 21.691], [3.299, 10.38, 16.937], [6.668, 9.686, 23.502], [8.419, 7.284, 21.499], [8.416, 2.035, 21.491], [8.431, 2.046, 15.658], [1.725, 4.938, 17.265], [5.489, 1.233, 17.496], [4.917, 8.539, 23.08], [6.594, 6.259, 19.764], [7.07, 3.633, 15.915], [1.417, 8.54, 23.083], [1.416, 4.762, 21.693], [5.332, 8.726, 15.855], [4.917, 10.009, 21.688], [8.417, 3.286, 23.077], [3.231, 2.568, 18.262], [8.418, 4.76, 21.691], [10.195, 6.06, 19.911], [8.366, 1.977, 19.366], [3.168, 1.993, 23.447], [3.172, 7.244, 23.456], [5.322, 3.864, 19.027], [6.667, 5.873, 21.982], [3.382, 0.599, 19.874], [9.659, 9.761, 18.182], [7.959, 6.294, 17.337], [4.915, 4.761, 21.692], [6.664, 7.245, 23.45], [6.666, 1.994, 23.445], [3.085, 5.944, 19.724], [1.928, 2.235, 16.113], [4.914, 7.286, 21.496], [0.733, 9.092, 19.402], [4.915, 2.035, 21.491], [10.164, 1.992, 23.45], [1.417, 10.01, 21.69], [3.167, 0.624, 21.976], [1.414, 7.288, 21.501], [6.918, 0.496, 15.211], [6.611, 4.698, 17.547], [8.419, 8.538, 23.082], [1.28, 7.172, 19.298], [3.166, 9.686, 23.503], [1.414, 2.037, 21.493], [4.916, 3.286, 23.077], [10.169, 9.685, 23.506], [10.165, 7.243, 23.459], [8.451, 6.941, 19.315], [10.167, 5.876, 21.985], [2.238, 10.185, 18.564], [1.416, 3.288, 23.079], [6.669, 0.622, 21.975], [3.166, 5.876, 21.984], [3.928, 1.954, 16.316], [1.92, 9.427, 14.692], [4.861, 6.275, 17.632], [8.286, 8.832, 19.263], [3.466, 4.569, 18.133], [4.858, 7.464, 19.344], [4.899, 1.923, 19.358], [6.666, 4.434, 23.505], [10.245, 7.549, 17.825], [4.587, 3.94, 16.519], [6.696, 1.041, 19.855], [10.21, 6.973, 15.084], [10.166, 4.433, 23.507], [6.61, 9.931, 16.979], [3.165, 4.434, 23.507], [3.636, 9.398, 15.506], [1.501, 7.407, 14.557], [9.15, 7.323, 16.446], [0.712, 10.461, 17.057], [5.739, 8.926, 18.509], [4.1, 2.962, 14.253], [3.016, 8.318, 18.787], [1.058, 3.845, 16.026], [6.927, 2.616, 13.628], [4.893, 7.013, 15.982], [5.787, 4.19, 14.301], [3.228, 7.494, 15.548], [5.772, 1.013, 13.676], [9.622, 0.822, 14.662], [5.929, 5.947, 15.145], [0.998, 0.718, 15.099], [4.233, 0.452, 14.809], [9.949, 0.807, 19.644], [8.012, 3.718, 18.561], [8.309, 0.929, 17.499], [1.785, 4.343, 14.473], [2.104, 6.98, 12.756]]}, "run_times": ["melt and quench of 2 cells with the learned potential PET-MAD, 64 runs (166 atoms): 2,218 to 4,771 s each on 4 vCPUs (AMD EPYC, Intel Xeon).", "r²SCAN relaxation, 128 runs (166 atoms): 93 to 1,556 s each on 16 vCPUs (AMD EPYC, Intel Xeon).", "HSE06 single point, 4 runs (166 atoms): 420 to 564 s each on 16 vCPUs (AMD EPYC)."]}